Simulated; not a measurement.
{"series": "Core levels after adsorption of the monoaminosilanes on bare NiSi(010), in the setting Pnma, whose b is the shortest axis", "what_changes": "the amino group", "about": "These values are gathered from the members' own records, and the series may have further members that aren't given here. A pair of members is compared in the methods that have both. The methods disagree on it if two put it in opposite orders, each by more than any stated margin, and it's otherwise too close to tell if one is within that margin. Signs are counted likewise. A percentage is null where the mean size is within the margin. Agreement between methods doesn't show that they're right.", "quantities": [{"quantity": "Si 2p3/2 binding energy from the Fermi level, in eV", "methods_and_checks": ["Plane-wave PAW DFT in VASP 6.6.1, as the difference of total energies with and without a core hole, corrected on a surface for the hole's periodic images. Each functional takes the same structure, which r²SCAN+rVV10 in our DFT code relaxed, mostly from a learned potential's proposal. Each element's binding energies are tied to one measured line, so the functionals' agreement on their size shows little, and it's their changes between members that test them. The runs have a frozen core, and on our test molecules r²SCAN's 2p shifts of Al, Si, P and S were on average 6 to 7% larger than all-electron PySCF's, by up to 0.6 eV, and some metals' were off by as large a share or more. A small shift whose initial- and final-state parts nearly cancel can be off by a larger one. A member with unlike atoms of an element gives the sort that its note names. Unless the quantity names an element, that atom can be of another element from one member to the next, as the one that binds comes first. Outside metals each face has its own zero, its vacuum level, so a change of binding energy between faces includes that of their potentials, and spectra wouldn't show it as it stands. Members can differ in their site and coverage, and their own records have the known errors."], "members": [{"member": "SiH3(NMe2)", "note": "2p3/2 of Si in SiH3(NMe2), bonded to 3 H and N, and to 2 Ni of the surface; its sort is unchecked against measurements", "r²SCAN": 101.04, "RPBE": 101.02, "PBEsol": 101.02}, {"member": "SiH3(NEt2)", "note": "2p3/2 of Si in SiH3(NEt2), bonded to 3 H and N, and to 2 Ni of the surface; its sort is unchecked against measurements", "r²SCAN": 101.01, "RPBE": 100.99, "PBEsol": 100.99}, {"member": "SiH3(NiPr2)", "note": "2p3/2 of Si in SiH3(NiPr2), bonded to 3 H and N, and to 2 Ni and Si of the surface; its sort is unchecked against measurements", "r²SCAN": 100.9, "RPBE": 100.89, "PBEsol": 100.89}, {"member": "SiH3(NSi2H6)", "note": "2p3/2 of Si in SiH3(NSi2H6), bonded to 3 H and N, and to 2 Ni of the surface; its own record has a doubt; its sort is unchecked against measurements", "r²SCAN": 101.11, "RPBE": 101.07, "PBEsol": 101.08}], "agreement": {"margin": 0.1, "all methods": {"on_each_member's_sign": {"agree": 4, "disagree": 0}, "on_each_pair's_order": {"agree": 2, "disagree": 0, "too_close_to_tell": 4}}, "RPBE against r²SCAN": {"on_each_member's_sign": {"agree": 4, "disagree": 0}, "on_each_pair's_order": {"agree": 2, "disagree": 0, "too_close_to_tell": 4}, "mean_difference": -0.0225, "mean_absolute_difference_as_percent_of_the_mean_size": 0.0, "mean_absolute_difference_in_changes_between_members_as_percent_of_their_mean_size": 13.6}, "PBEsol against r²SCAN": {"on_each_member's_sign": {"agree": 4, "disagree": 0}, "on_each_pair's_order": {"agree": 2, "disagree": 0, "too_close_to_tell": 4}, "mean_difference": -0.02, "mean_absolute_difference_as_percent_of_the_mean_size": 0.0, "mean_absolute_difference_in_changes_between_members_as_percent_of_their_mean_size": 9.1}}}, {"quantity": "shift of the named atom's line from the free molecule's, in eV", "methods_and_checks": ["Plane-wave PAW DFT in VASP 6.6.1, as the difference of total energies with and without a core hole, corrected on a surface for the hole's periodic images. Each functional takes the same structure, which r²SCAN+rVV10 in our DFT code relaxed, mostly from a learned potential's proposal. Each element's binding energies are tied to one measured line, so the functionals' agreement on their size shows little, and it's their changes between members that test them. The runs have a frozen core, and on our test molecules r²SCAN's 2p shifts of Al, Si, P and S were on average 6 to 7% larger than all-electron PySCF's, by up to 0.6 eV, and some metals' were off by as large a share or more. A small shift whose initial- and final-state parts nearly cancel can be off by a larger one. A member with unlike atoms of an element gives the sort that its note names. Unless the quantity names an element, that atom can be of another element from one member to the next, as the one that binds comes first. Outside metals each face has its own zero, its vacuum level, so a change of binding energy between faces includes that of their potentials, and spectra wouldn't show it as it stands. Members can differ in their site and coverage, and their own records have the known errors."], "members": [{"member": "SiH3(NMe2)", "note": "2p3/2 of Si in SiH3(NMe2), bonded to 3 H and N, and to 2 Ni of the surface; counted from free SiH3(NMe2)'s Si bonded to 3 H and N; its sort is unchecked against measurements", "r²SCAN": -0.95, "RPBE": -1.11, "PBEsol": -0.93}, {"member": "SiH3(NEt2)", "note": "2p3/2 of Si in SiH3(NEt2), bonded to 3 H and N, and to 2 Ni of the surface; counted from free SiH3(NEt2)'s Si bonded to 3 H and N; its sort is unchecked against measurements", "r²SCAN": -0.81, "RPBE": -0.96, "PBEsol": -0.79}, {"member": "SiH3(NiPr2)", "note": "2p3/2 of Si in SiH3(NiPr2), bonded to 3 H and N, and to 2 Ni and Si of the surface; counted from free SiH3(NiPr2)'s Si bonded to 3 H and N; its sort is unchecked against measurements", "r²SCAN": -0.79, "RPBE": -0.92, "PBEsol": -0.76}, {"member": "SiH3(NSi2H6)", "note": "2p3/2 of Si in SiH3(NSi2H6), bonded to 3 H and N, and to 2 Ni of the surface; counted from free SiH3(NSi2H6)'s Si bonded to 3 H and N; its own record has a doubt; its sort is unchecked against measurements", "r²SCAN": -1.33, "RPBE": -1.47, "PBEsol": -1.3}], "agreement": {"margin": 0.1, "all methods": {"on_each_member's_sign": {"agree": 4, "disagree": 0}, "on_each_pair's_order": {"agree": 5, "disagree": 0, "too_close_to_tell": 1}}, "RPBE against r²SCAN": {"on_each_member's_sign": {"agree": 4, "disagree": 0}, "on_each_pair's_order": {"agree": 5, "disagree": 0, "too_close_to_tell": 1}, "mean_difference": -0.145, "mean_absolute_difference_as_percent_of_the_mean_size": 14.9, "mean_absolute_difference_in_changes_between_members_as_percent_of_their_mean_size": 5.7}, "PBEsol against r²SCAN": {"on_each_member's_sign": {"agree": 4, "disagree": 0}, "on_each_pair's_order": {"agree": 5, "disagree": 0, "too_close_to_tell": 1}, "mean_difference": 0.025, "mean_absolute_difference_as_percent_of_the_mean_size": 2.6, "mean_absolute_difference_in_changes_between_members_as_percent_of_their_mean_size": 2.3}}}, {"quantity": "N 1s binding energy from the Fermi level, in eV", "methods_and_checks": ["Plane-wave PAW DFT in VASP 6.6.1, as the difference of total energies with and without a core hole, corrected on a surface for the hole's periodic images. Each functional takes the same structure, which r²SCAN+rVV10 in our DFT code relaxed, mostly from a learned potential's proposal. Each element's binding energies are tied to one measured line, so the functionals' agreement on their size shows little, and it's their changes between members that test them. The runs have a frozen core, and on our test molecules r²SCAN's 2p shifts of Al, Si, P and S were on average 6 to 7% larger than all-electron PySCF's, by up to 0.6 eV, and some metals' were off by as large a share or more. A small shift whose initial- and final-state parts nearly cancel can be off by a larger one. A member with unlike atoms of an element gives the sort that its note names. Unless the quantity names an element, that atom can be of another element from one member to the next, as the one that binds comes first. Outside metals each face has its own zero, its vacuum level, so a change of binding energy between faces includes that of their potentials, and spectra wouldn't show it as it stands. Members can differ in their site and coverage, and their own records have the known errors."], "members": [{"member": "SiH3(NMe2)", "note": "1s of N in SiH3(NMe2), bonded to 2 C and Si, and to Si of the surface; its sort is unchecked against measurements", "r²SCAN": 400.09, "RPBE": 400.07, "PBEsol": 400.2}, {"member": "SiH3(NEt2)", "note": "1s of N in SiH3(NEt2), bonded to 2 C and Si, and to Si of the surface; its sort is unchecked against measurements", "r²SCAN": 399.85, "RPBE": 399.83, "PBEsol": 399.96}, {"member": "SiH3(NiPr2)", "note": "1s of N in SiH3(NiPr2), bonded to 2 C and Si, and to Si of the surface; its sort is unchecked against measurements", "r²SCAN": 399.34, "RPBE": 399.32, "PBEsol": 399.46}, {"member": "SiH3(NSi2H6)", "note": "1s of N in SiH3(NSi2H6), bonded to 3 Si, and to Si of the surface; its own record has a doubt; its sort is unchecked against measurements", "r²SCAN": 398.61, "RPBE": 398.57, "PBEsol": 398.73}], "agreement": {"margin": 0.1, "all methods": {"on_each_member's_sign": {"agree": 4, "disagree": 0}, "on_each_pair's_order": {"agree": 6, "disagree": 0}}, "RPBE against r²SCAN": {"on_each_member's_sign": {"agree": 4, "disagree": 0}, "on_each_pair's_order": {"agree": 6, "disagree": 0}, "mean_difference": -0.025, "mean_absolute_difference_as_percent_of_the_mean_size": 0.0, "mean_absolute_difference_in_changes_between_members_as_percent_of_their_mean_size": 1.2}, "PBEsol against r²SCAN": {"on_each_member's_sign": {"agree": 4, "disagree": 0}, "on_each_pair's_order": {"agree": 6, "disagree": 0}, "mean_difference": 0.115, "mean_absolute_difference_as_percent_of_the_mean_size": 0.0, "mean_absolute_difference_in_changes_between_members_as_percent_of_their_mean_size": 0.8}}}, {"quantity": "C 1s binding energy from the Fermi level, in eV", "methods_and_checks": ["Plane-wave PAW DFT in VASP 6.6.1, as the difference of total energies with and without a core hole, corrected on a surface for the hole's periodic images. Each functional takes the same structure, which r²SCAN+rVV10 in our DFT code relaxed, mostly from a learned potential's proposal. Each element's binding energies are tied to one measured line, so the functionals' agreement on their size shows little, and it's their changes between members that test them. The runs have a frozen core, and on our test molecules r²SCAN's 2p shifts of Al, Si, P and S were on average 6 to 7% larger than all-electron PySCF's, by up to 0.6 eV, and some metals' were off by as large a share or more. A small shift whose initial- and final-state parts nearly cancel can be off by a larger one. A member with unlike atoms of an element gives the sort that its note names. Unless the quantity names an element, that atom can be of another element from one member to the next, as the one that binds comes first. Outside metals each face has its own zero, its vacuum level, so a change of binding energy between faces includes that of their potentials, and spectra wouldn't show it as it stands. Members can differ in their site and coverage, and their own records have the known errors."], "members": [{"member": "SiH3(NMe2)", "note": "1s of C in SiH3(NMe2), bonded to 3 H and N; its sort is unchecked against measurements", "r²SCAN": 286.02, "RPBE": 285.97, "PBEsol": 285.94}, {"member": "SiH3(NEt2)", "note": "1s of C in SiH3(NEt2), bonded to 2 H, N and C; its sort is unchecked against measurements", "r²SCAN": 285.96, "RPBE": 285.92, "PBEsol": 285.92}, {"member": "SiH3(NiPr2)", "note": "1s of C in SiH3(NiPr2), bonded to H, N and 2 C; its sort is unchecked against measurements", "r²SCAN": 286.21, "RPBE": 286.19, "PBEsol": 286.23}], "agreement": {"margin": 0.1, "all methods": {"on_each_member's_sign": {"agree": 3, "disagree": 0}, "on_each_pair's_order": {"agree": 2, "disagree": 0, "too_close_to_tell": 1}}, "RPBE against r²SCAN": {"on_each_member's_sign": {"agree": 3, "disagree": 0}, "on_each_pair's_order": {"agree": 2, "disagree": 0, "too_close_to_tell": 1}, "mean_difference": -0.0367, "mean_absolute_difference_as_percent_of_the_mean_size": 0.0, "mean_absolute_difference_in_changes_between_members_as_percent_of_their_mean_size": 12.0}, "PBEsol against r²SCAN": {"on_each_member's_sign": {"agree": 3, "disagree": 0}, "on_each_pair's_order": {"agree": 2, "disagree": 0, "too_close_to_tell": 1}, "mean_difference": -0.0333, "mean_absolute_difference_as_percent_of_the_mean_size": 0.0, "mean_absolute_difference_in_changes_between_members_as_percent_of_their_mean_size": 40.0}}}, {"quantity": "shift from the substrate's own line, of a surface atom that the species has changed, in eV", "methods_and_checks": ["Plane-wave PAW DFT in VASP 6.6.1, as the difference of total energies with and without a core hole, corrected on a surface for the hole's periodic images. Each functional takes the same structure, which r²SCAN+rVV10 in our DFT code relaxed, mostly from a learned potential's proposal. Each element's binding energies are tied to one measured line, so the functionals' agreement on their size shows little, and it's their changes between members that test them. The runs have a frozen core, and on our test molecules r²SCAN's 2p shifts of Al, Si, P and S were on average 6 to 7% larger than all-electron PySCF's, by up to 0.6 eV, and some metals' were off by as large a share or more. A small shift whose initial- and final-state parts nearly cancel can be off by a larger one. A member with unlike atoms of an element gives the sort that its note names. Unless the quantity names an element, that atom can be of another element from one member to the next, as the one that binds comes first. Outside metals each face has its own zero, its vacuum level, so a change of binding energy between faces includes that of their potentials, and spectra wouldn't show it as it stands. Members can differ in their site and coverage, and their own records have the known errors."], "members": [{"member": "SiH3(NMe2)", "note": "2p3/2 of surface Ni bonded to H and 4 Si, and to Si of the species; its sort is unchecked against measurements", "r²SCAN": 0.02, "RPBE": 0.01, "PBEsol": 0.01}, {"member": "SiH3(NEt2)", "note": "2p3/2 of surface Ni bonded to H and 4 Si, and to Si of the species; its sort is unchecked against measurements", "r²SCAN": 0.03, "RPBE": 0.02, "PBEsol": 0.01}, {"member": "SiH3(NiPr2)", "note": "2p3/2 of surface Ni bonded to H and 4 Si, and to Si of the species; its sort is unchecked against measurements", "r²SCAN": 0.11, "RPBE": 0.1, "PBEsol": 0.09}, {"member": "SiH3(NSi2H6)", "note": "2p3/2 of surface Ni bonded to H and 4 Si, and to Si of the species; its own record has a doubt; its sort is unchecked against measurements", "r²SCAN": 0.02, "RPBE": 0.01, "PBEsol": 0.01}], "agreement": {"margin": 0.1, "all methods": {"on_each_member's_sign": {"agree": 0, "disagree": 0, "too_close_to_tell": 4}, "on_each_pair's_order": {"agree": 0, "disagree": 0, "too_close_to_tell": 6}}, "RPBE against r²SCAN": {"on_each_member's_sign": {"agree": 0, "disagree": 0, "too_close_to_tell": 4}, "on_each_pair's_order": {"agree": 0, "disagree": 0, "too_close_to_tell": 6}, "mean_difference": -0.01, "mean_absolute_difference_as_percent_of_the_mean_size": null, "mean_absolute_difference_in_changes_between_members_as_percent_of_their_mean_size": null}, "PBEsol against r²SCAN": {"on_each_member's_sign": {"agree": 0, "disagree": 0, "too_close_to_tell": 4}, "on_each_pair's_order": {"agree": 0, "disagree": 0, "too_close_to_tell": 6}, "mean_difference": -0.015, "mean_absolute_difference_as_percent_of_the_mean_size": null, "mean_absolute_difference_in_changes_between_members_as_percent_of_their_mean_size": null}}}]}